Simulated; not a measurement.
{"material": "amorphous SiO₂/largely crystalline HfO₂ with an oxide layer of 50% W and 50% Zr, at 10.9×10¹⁴ cations/cm²", "family": "thinner and thicker dipole layers between amorphous silica and largely crystalline hafnia", "design": {"dopant": "Zr", "codopant": "W", "share": 50, "cations": 12}, "added_cations_1e14_per_cm2": {"W": 5.44, "Zr": 5.44}, "method": "Learned potentials made this structure. NEP89 quenched the two films, and PET-MAD relaxed them, and then, with every mass set to 25 u, melted the middle of the stack at 5000 K, held it at 3200 K for 4.5 ps, cooled it to 1400 K in 9 ps and then to 100 K, and relaxed it. r²SCAN at 500 eV (PAW, Γ point, dipole correction) then relaxed it for up to 12 steps, towards 0.12 eV/Å. Atoms tagged 0 stayed where the potentials put them, and those tagged 2 moved as one body. The undoped stacks' and crystalline oxides' values were calculated beforehand in the DFT code, with the same PAW files. A threshold shift is the vacuum step of a blank, which is the same stack with a layer of HfO₂, less this stack's. The blank's layer has as many cations as this one. What HSE06 adds to the blank is taken from a blank with eight. No cell was tested for whether bonds still join the silica to the hafnia.", "check_against_measurements": "At this dose the method failed its check. With La, Al and Y, mean shifts from the blank were 0.37 V off, where predicting no shift gives 0.29, though the three came out in the measured order. From the stack with no layer, which wasn't the check's zero, they were 0.20 V off. The measured values were interpolated or scaled from other doses, and the other elements and quantities are unchecked at this one. No measured shift was compared for W. No measured shift was compared for Zr.", "limits": "There is no silicon channel, gate metal or fixed charge, and the layer was put at the interface by hand. The potentials have no explicit long-range electrostatics. PET-MAD's energies favour large dipoles more than r²SCAN's do, so it probably exaggerates differences between layers. The slab's free faces can set its gap. The melt's height is fixed by an assumed volume for each oxide, which the added thickness mostly repeats.", "note": "This is one small glass. Its step scatters from glass to glass by 0.6 to 1.2 V, depending on the layer, so only the mean of many is a prediction. A state's shares are as the DFT code divides it among the atoms, and another division would give other shares.", "zero_of_the_shifts": "The blank only adds HfO₂ to HfO₂, which should shift nothing, yet its vacuum step lies 0.41 ± 0.05 V from that of the stack with no layer, for an unknown cause. So the zero of these shifts is unsure by about that much, and those from the blank were mostly more negative than the measured ones. This layer's mean shift is negative from the blank and positive from the stack with no layer, so the calculation doesn't show which way it moves a threshold.", "threshold_shift_of_all_cells_V": {"mean": -0.16, "standard_error": 0.068, "cells": 128, "mean_from_the_stack_with_no_layer": 0.25}, "r2SCAN": {"vacuum_step_hafnia_less_silica_eV": -1.717, "slab_gap_eV": 3.291, "highest_filled_state_shares": {"O": 0.96, "Si": 0.02, "Hf": 0.01, "W": 0.0, "Zr": 0.01}, "lowest_empty_state_shares": {"O": 0.38, "Si": 0.0, "Hf": 0.06, "W": 0.54, "Zr": 0.02}, "threshold_shift_V": 0.249, "largest_force_left_eV_per_angstrom": 1.302, "dopants": {"W": {"effective_coordination_number": 4.29, "oxygen_bond_angstrom": 1.824, "share_of_its_oxygens_on_Si": 0.08, "share_of_its_oxygens_on_Hf": 0.38}, "Zr": {"effective_coordination_number": 4.68, "oxygen_bond_angstrom": 2.033, "share_of_its_oxygens_on_Si": 0.38, "share_of_its_oxygens_on_Hf": 0.15}}, "Si_O_Si_bridges": 42, "oxygens_on_one_Si": 12, "O_O_bonds": 0}, "structure_from_the_learned_potentials": {"cell_angstrom": [10.5, 10.5, 32.0], "elements": "O O Si O O O O O O O Si O O O Si Si O O Si Si O O Si Si O O Si O Si Si O Si Si Si Si Si O Si Si O Si O Si O O O O O Si O O O O O O Si O O O O O O O Si O O Si O O O O O O Hf Hf Hf O O O Hf O O O O O Hf O O O Hf Hf Hf O O O Hf O O O O O Hf O O O O O O O Hf O O O O Hf O Hf O O Hf Hf O O O Hf O O O O O Hf O Hf Hf Hf Hf O Hf O O O Hf O Hf W O O O O O O O O O W O O O O Zr O Zr O O O O O O Zr O Zr O W W O W O O O O O O Zr Zr O W", "tags": "101000101101001011110110100000111000111111111010111100001000001000010111221122212111221111121222212112122121221211111212211122222221111211122221111111111111111111111111111111111111111111", "positions_angstrom": [[8.52, 8.627, 10.226], [10.096, 2.97, 6.232], [1.433, 0.514, 10.996], [10.276, 7.886, 8.356], [8.275, 9.634, 7.712], [0.673, 5.413, 7.474], [7.922, 4.52, 10.722], [6.567, 9.819, 5.567], [1.091, 6.188, 9.864], [8.205, 7.931, 12.834], [7.968, 6.648, 6.581], [5.21, 4.143, 10.618], [10.433, 0.871, 7.777], [6.603, 4.826, 8.574], [4.681, 6.034, 13.181], [10.237, 1.318, 6.222], [2.621, 4.081, 10.331], [0.38, 1.386, 11.856], [7.93, 1.421, 11.703], [1.325, 4.928, 10.838], [8.426, 7.992, 5.726], [1.328, 3.511, 13.871], [5.119, 1.665, 12.636], [3.906, 7.888, 8.132], [3.581, 4.887, 13.463], [9.047, 0.356, 5.598], [1.273, 0.52, 8.608], [5.052, 3.951, 6.752], [8.095, 9.594, 6.1], [8.754, 8.41, 8.664], [0.841, 0.748, 14.52], [5.193, 7.762, 10.877], [3.966, 3.139, 10.28], [2.573, 0.771, 6.068], [4.541, 2.48, 7.203], [5.128, 10.182, 6.233], [2.379, 10.283, 12.044], [8.633, 7.115, 14.164], [7.807, 8.943, 11.644], [6.19, 8.923, 11.438], [6.47, 5.035, 10.16], [4.259, 7.134, 12.054], [1.977, 4.973, 13.686], [1.955, 1.521, 9.727], [9.913, 7.83, 14.842], [2.347, 10.496, 7.504], [6.334, 1.357, 11.575], [4.578, 6.407, 7.983], [9.148, 3.564, 10.175], [10.482, 3.986, 11.0], [6.206, 6.603, 10.384], [8.618, 2.036, 10.368], [7.896, 7.128, 8.15], [5.435, 1.147, 6.914], [3.135, 2.264, 6.407], [9.962, 4.317, 7.195], [8.371, 10.408, 12.071], [4.354, 2.448, 8.809], [2.32, 7.533, 7.893], [6.473, 6.124, 6.224], [8.878, 5.3, 6.471], [1.109, 0.936, 5.387], [4.252, 8.325, 9.668], [0.96, 6.769, 8.368], [9.624, 3.639, 8.642], [4.681, 8.892, 7.118], [5.628, 5.337, 7.375], [3.932, 2.149, 11.591], [3.78, 10.468, 5.309], [8.535, 3.063, 15.385], [1.563, 5.851, 14.966], [0.818, 9.997, 9.828], [5.856, 5.708, 24.681], [7.11, 2.206, 26.262], [8.694, 4.029, 21.373], [5.93, 2.234, 22.484], [8.579, 5.71, 24.867], [5.856, 2.207, 24.68], [5.818, 0.457, 26.637], [3.574, 7.431, 21.106], [5.817, 7.463, 26.636], [9.526, 4.141, 19.252], [7.489, 5.737, 20.752], [7.3, 4.018, 22.869], [0.564, 3.959, 26.629], [9.695, 7.458, 25.155], [5.082, 10.492, 18.304], [2.073, 7.629, 22.503], [4.72, 4.041, 23.035], [0.94, 9.323, 22.649], [6.157, 4.693, 19.413], [7.113, 9.205, 26.262], [6.962, 3.216, 20.535], [3.331, 2.209, 24.876], [5.859, 9.204, 24.679], [9.693, 3.958, 25.154], [0.564, 0.458, 26.629], [7.258, 0.648, 22.291], [8.58, 9.208, 24.868], [2.347, 5.722, 20.926], [9.544, 1.934, 17.662], [4.443, 7.461, 25.167], [9.987, 3.881, 23.02], [8.26, 7.457, 26.685], [3.005, 3.959, 26.689], [7.322, 7.423, 22.778], [5.817, 3.961, 26.637], [7.579, 9.066, 20.943], [8.258, 3.958, 26.681], [1.856, 9.207, 26.262], [2.043, 3.945, 22.877], [0.563, 7.458, 26.629], [6.99, 3.457, 17.849], [6.986, 0.931, 16.39], [6.193, 5.725, 22.629], [3.438, 0.385, 15.934], [0.84, 2.214, 22.563], [0.607, 5.702, 24.673], [1.33, 6.605, 17.804], [1.857, 5.706, 26.261], [7.112, 5.708, 26.262], [4.73, 7.518, 22.885], [4.9, 0.389, 23.081], [6.384, 4.958, 15.481], [9.694, 0.459, 25.156], [3.328, 9.211, 24.876], [3.004, 0.459, 26.691], [3.329, 5.71, 24.875], [0.603, 2.206, 24.674], [8.26, 0.457, 26.684], [4.445, 0.459, 25.168], [9.905, 0.469, 22.978], [8.841, 7.384, 21.368], [8.874, 0.255, 21.126], [6.086, 9.296, 22.578], [4.445, 3.961, 25.165], [3.674, 6.999, 19.029], [3.445, 3.912, 21.356], [7.546, 0.614, 19.47], [0.606, 9.204, 24.674], [8.577, 2.208, 24.868], [1.858, 2.208, 26.261], [3.003, 7.459, 26.69], [0.988, 5.739, 22.599], [2.974, 5.535, 18.278], [1.9, 0.504, 22.466], [4.816, 6.826, 14.6], [8.44, 2.436, 12.906], [5.739, 2.778, 13.627], [1.742, 2.772, 20.716], [2.305, 9.082, 20.162], [1.382, 4.3, 18.409], [4.625, 0.435, 13.598], [10.066, 9.065, 21.191], [1.486, 10.068, 18.88], [4.946, 5.629, 20.996], [1.45, 5.61, 12.296], [10.032, 5.663, 21.255], [8.718, 5.549, 13.886], [2.61, 10.399, 14.062], [6.122, 5.431, 12.815], [1.109, 7.572, 15.74], [2.34, 8.577, 14.68], [7.465, 7.367, 15.382], [9.465, 5.599, 16.871], [2.137, 1.166, 18.478], [9.746, 2.214, 20.99], [10.457, 0.312, 19.483], [5.162, 10.303, 16.243], [4.052, 4.247, 19.136], [10.466, 2.168, 13.574], [6.176, 6.074, 17.865], [5.959, 6.622, 16.086], [7.988, 2.331, 16.902], [10.036, 7.396, 23.07], [10.22, 5.681, 18.391], [4.538, 2.303, 21.134], [3.736, 5.556, 16.744], [9.434, 7.049, 19.21], [7.088, 8.627, 18.302], [5.115, 8.985, 20.708], [1.202, 9.159, 17.405], [0.494, 2.524, 19.201], [7.237, 4.104, 13.778], [5.189, 8.35, 16.46], [6.359, 9.736, 19.355]]}, "structure_after_r2SCAN": {"cell_angstrom": [10.5, 10.5, 32.0], "elements": "O O Si O O O O O O O Si O O O Si Si O O Si Si O O Si Si O O Si O Si Si O Si Si Si Si Si O Si Si O Si O Si O O O O O Si O O O O O O Si O O O O O O O Si O O Si O O O O O O Hf Hf Hf O O O Hf O O O O O Hf O O O Hf Hf Hf O O O Hf O O O O O Hf O O O O O O O Hf O O O O Hf O Hf O O Hf Hf O O O Hf O O O O O Hf O Hf Hf Hf Hf O Hf O O O Hf O Hf W O O O O O O O O O W O O O O Zr O Zr O O O O O O Zr O Zr O W W O W O O O O O O Zr Zr O W", "tags": "101000101101001011110110100000111000111111111010111100001000001000010111221122212111221111121222212112122121221211111212211122222221111211122221111111111111111111111111111111111111111111", "positions_angstrom": [[8.572, 8.709, 10.204], [10.096, 2.97, 6.232], [1.454, 0.558, 11.014], [10.276, 7.886, 8.356], [8.275, 9.634, 7.712], [0.673, 5.413, 7.474], [7.953, 4.53, 10.721], [6.567, 9.819, 5.567], [1.099, 6.188, 9.866], [8.143, 7.92, 12.681], [7.968, 6.648, 6.581], [5.233, 4.193, 10.608], [10.433, 0.871, 7.777], [6.603, 4.826, 8.574], [4.854, 6.165, 13.121], [10.237, 1.318, 6.222], [2.641, 4.078, 10.318], [0.406, 1.436, 11.885], [7.998, 1.455, 11.741], [1.368, 4.944, 10.844], [8.426, 7.992, 5.726], [1.516, 3.585, 13.881], [5.188, 1.863, 12.71], [3.906, 7.888, 8.132], [3.768, 5.051, 13.536], [9.047, 0.356, 5.598], [1.273, 0.52, 8.608], [5.052, 3.951, 6.752], [8.095, 9.594, 6.1], [8.754, 8.41, 8.664], [0.952, 0.902, 14.524], [5.236, 7.817, 10.802], [4.006, 3.174, 10.269], [2.573, 0.771, 6.068], [4.541, 2.48, 7.203], [5.128, 10.182, 6.233], [2.445, 10.438, 12.11], [8.914, 7.198, 13.893], [7.793, 9.017, 11.577], [6.184, 9.033, 11.337], [6.501, 5.079, 10.158], [4.322, 7.174, 11.973], [2.152, 5.06, 13.695], [1.944, 1.541, 9.727], [10.257, 7.962, 14.271], [2.347, 10.496, 7.504], [6.392, 1.438, 11.703], [4.578, 6.407, 7.983], [9.186, 3.575, 10.18], [10.52, 4.004, 11.019], [6.266, 6.667, 10.317], [8.66, 2.045, 10.385], [7.896, 7.128, 8.15], [5.435, 1.147, 6.914], [3.135, 2.264, 6.407], [9.962, 4.317, 7.195], [8.388, 10.433, 12.104], [4.354, 2.448, 8.809], [2.32, 7.533, 7.893], [6.473, 6.124, 6.224], [8.878, 5.3, 6.471], [1.109, 0.936, 5.387], [4.243, 8.374, 9.645], [0.96, 6.769, 8.368], [9.624, 3.639, 8.642], [4.681, 8.892, 7.118], [5.628, 5.337, 7.375], [4.004, 2.232, 11.629], [3.78, 10.468, 5.309], [8.776, 3.324, 15.256], [1.76, 5.978, 14.951], [0.865, 10.005, 9.864], [6.558, 6.276, 24.294], [7.812, 2.774, 25.875], [9.326, 4.583, 20.997], [6.626, 2.803, 22.081], [9.281, 6.278, 24.481], [6.558, 2.775, 24.293], [6.52, 1.025, 26.25], [4.289, 7.956, 20.733], [6.519, 8.031, 26.25], [9.917, 4.716, 18.837], [8.098, 6.242, 20.471], [7.965, 4.572, 22.541], [1.266, 4.527, 26.242], [10.397, 8.027, 24.768], [5.57, 10.981, 18.037], [2.695, 8.29, 21.931], [5.377, 4.588, 22.655], [1.558, 9.935, 22.254], [6.67, 5.052, 19.128], [7.815, 9.773, 25.875], [7.649, 3.665, 20.253], [4.033, 2.777, 24.49], [6.561, 9.772, 24.292], [10.395, 4.526, 24.767], [1.266, 1.026, 26.243], [7.939, 1.182, 21.842], [9.282, 9.776, 24.482], [3.012, 6.248, 20.555], [9.949, 2.365, 17.464], [5.145, 8.029, 24.78], [10.664, 4.542, 22.596], [8.962, 8.025, 26.298], [3.707, 4.527, 26.302], [7.958, 8.008, 22.429], [6.519, 4.529, 26.25], [8.196, 9.615, 20.533], [8.96, 4.527, 26.294], [2.557, 9.775, 25.875], [2.671, 4.495, 22.512], [1.265, 8.026, 26.243], [7.198, 3.656, 17.613], [7.372, 1.125, 16.14], [6.847, 6.271, 22.259], [3.496, 0.19, 16.26], [1.47, 2.76, 22.136], [1.308, 6.271, 24.286], [1.832, 7.245, 17.812], [2.559, 6.274, 25.874], [7.814, 6.277, 25.875], [5.378, 8.034, 22.539], [5.593, 0.968, 22.699], [6.645, 5.213, 15.322], [10.396, 1.027, 24.769], [4.03, 9.779, 24.49], [3.706, 1.027, 26.305], [4.031, 6.278, 24.488], [1.305, 2.774, 24.288], [8.962, 1.025, 26.297], [5.146, 1.027, 24.781], [10.573, 1.036, 22.564], [9.439, 7.956, 20.996], [9.548, 0.803, 20.616], [6.773, 9.888, 22.203], [5.147, 4.529, 24.778], [4.358, 7.548, 18.713], [4.051, 4.406, 20.993], [8.177, 1.057, 18.943], [1.307, 9.772, 24.288], [9.278, 2.776, 24.481], [2.559, 2.776, 25.874], [3.705, 8.027, 26.303], [1.616, 6.28, 22.161], [3.467, 6.116, 18.104], [2.58, 1.057, 22.072], [5.216, 7.139, 14.378], [8.514, 2.485, 12.909], [5.82, 2.982, 13.67], [2.355, 3.269, 20.335], [3.014, 9.788, 19.124], [1.854, 4.939, 18.235], [4.704, 0.705, 13.837], [10.686, 9.623, 20.815], [2.081, 10.701, 17.945], [5.565, 6.158, 20.656], [1.586, 5.62, 12.285], [10.776, 6.229, 20.656], [8.945, 5.62, 13.653], [2.695, 10.554, 14.098], [6.24, 5.488, 12.661], [1.218, 7.764, 15.541], [2.555, 8.686, 14.488], [7.933, 7.481, 15.243], [10.118, 6.344, 16.705], [2.442, 2.033, 17.687], [10.356, 2.758, 20.608], [11.27, 0.841, 19.09], [5.395, 10.649, 15.976], [4.577, 4.764, 18.837], [10.564, 2.312, 13.579], [6.704, 6.432, 17.651], [6.321, 6.92, 15.881], [8.306, 2.536, 16.784], [10.699, 7.868, 22.657], [10.704, 6.316, 18.307], [5.238, 2.876, 20.712], [4.136, 6.102, 16.52], [9.8, 7.733, 18.92], [7.503, 9.023, 17.97], [5.718, 9.529, 20.404], [1.222, 9.625, 16.832], [1.066, 3.052, 18.759], [7.406, 4.245, 13.669], [5.757, 8.761, 16.149], [6.899, 10.209, 18.994]]}, "run_times": ["melt and quench of 2 cells with the learned potential PET-MAD, 64 runs (186 atoms): 4,592 to 6,851 s each on 4 vCPUs (AMD EPYC).", "r²SCAN relaxation, 128 runs (186 atoms): 148 to 1,033 s each on 16 vCPUs (AMD EPYC, Intel Xeon).", "HSE06 single point, 4 runs (186 atoms): 611 to 1,264 s each on 16 vCPUs (AMD EPYC, Intel Xeon)."]}